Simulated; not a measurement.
{"step": "SiBr3* → SiBr2* + Br*", "face": "tetragonal WSi₂(112)", "about": "Part of a network of reactions for the thermal atomic layer deposition of WSi2 on itself. The slab was cut from the crystal at rev-vdW-DF2's lattice (a = 3.226, c = 7.858 Å), and is 8.4 Å thick, with its lowest 57% of atoms held and Si outermost. In rev-vdW-DF2 it had the lowest surface energy of 19 endings of 9 low-index faces that aren't polar, each in its smallest cell, at chemical potentials midway between those of the film's equilibria with its two neighbouring solids. In rev-vdW-DF2's tests of this slab with Cl, CO and an adatom, a finer k-mesh than the energies' moved an energy of adsorption by up to 0.005 eV (0.3%), a wider cell (where the site was the same) by 0.04 eV (2.4%), and more held layers by 0.09 eV (5.5%), where the percentages are of those energies' mean size. Its outer atoms shift off their symmetric places, in patterns that lie within 0.02 eV a cell of one another. The film is taken to be this form of the crystal, though it may grow in another, or be amorphous.", "method": "Plane-wave PAW DFT in our DFT code. rev-vdW-DF2 made the structures and vibrations, from starts that learned potentials proposed, and r²SCAN+rVV10, optB88-vdW and RPBE are single points on those structures. optB88-vdW is close kin to rev-vdW-DF2, so their agreement shows little, and RPBE has no dispersion, so it binds large fragments too weakly. A star marks what is adsorbed. Each fragment is alone in its cell on a clean face, where a film that grows is crowded and rough. Energies are electronic, with no zero-point energy unless they say so. The slab is W24Si60, with its lowest 48 atoms held, in a cell of 1.24 nm² by 25 Å, with a dipole correction. Its k-mesh is 2×2 shifted for structures and 3×3 for energies, which are extrapolated from a Gaussian smearing of 0.2 eV. Each energy had a search for lower electronic states. rev-vdW-DF2's also tested for a magnet, and the other methods have spin only where it found one. Wavenumbers are with the slab held still, so by the reduced mass the stretch of a bond to one of its atoms is too low, by up to about half where that atom is much the lighter. Reactants and products are each at their lowest found, and apart, from runs that aren't among those timed here. Atoms count as bonded within 1.22 times the sum of their covalent radii plus 0.1 Å, and hollows of different stacking aren't told apart.", "search": "The learned potential PET-MAD began 18 scans and 40 guesses with the bonds half made, and refined the lowest, which it also tried at 24 other places. Another learned potential climbed from 32 copies of the lowest tops. DFT tried 3 of the lowest paths, and a lower one may exist. Moves between sites and conformers are taken to be faster than the step. One calculator jumped between all these structures, which is the likely cause of any warning on its trajectory's energy.", "known_errors": ["Against 15 barriers of small molecules on Ru, Rh, Ir and NiAl, derived from measurements (three are those of functionals that match molecular beams, one of them RPBE), the mean absolute error was 0.41 eV (46% of the mean size) in rev-vdW-DF2, 0.50 (55%) in r²SCAN+rVV10, 0.35 (39%) in optB88-vdW and 0.16 (18%) in RPBE. On average rev-vdW-DF2 put the 7 from the gas 0.56 eV (77%) too low, the 5 splittings on the surface 0.29 eV (31%) too low and the 3 recombinations 0.28 eV (22%) too high. In rev-vdW-DF2, 29 differences between them of over 0.2 eV (0.87 on average) were 58% off, and 86% had the right sign. So rev-vdW-DF2 missed our pass mark (0.2 eV and 25%, with differences under 50% off and 85% right in sign). RPBE met it. Trends between faces are barely tested. No measured case had a halogen, a precursor or a large ligand, or was on Mo or a silicide.", "A random 162 steps were searched again on PET-MAD alone, about three times as hard and from another seed. In rev-vdW-DF2 its top was over 0.1 eV lower (about 14% of a typical barrier) in 24, and that much higher in 11. Only 10 of the lower ones were converged saddles that lead to the products, and those were at most 0.5 eV lower.", "As a test of the program alone, VASP made r²SCAN+rVV10 single points on the same structures for 1099 steps of smaller fragments without spin. Its barriers differed from our DFT code's by a mean 0.004 eV (0.6% of their mean size), and by at most 0.03."], "outcome": "The top is a saddle that was converged on DFT's forces, with a negative curvature along its mode. DFT relaxations from its two sides gave the structures before and after it. Those could stop at 0.05 eV/Å, so either may be a shelf and no true minimum. The saddle's mode hardly changes the reacting Si–Br distance, so it's mainly another motion, such as a turn, a slide or an approach to the slab.", "top_above_the_reactants_eV": {"rev-vdW-DF2": 0.1, "r²SCAN+rVV10": 0.13, "optB88-vdW": 0.23, "RPBE": 0.47, "range": "0.37 eV, 159% of their mean size (0.13 eV without RPBE)"}, "reaction_energy_eV": {"rev-vdW-DF2": -0.49, "r²SCAN+rVV10": -0.57, "optB88-vdW": -0.42, "RPBE": -0.31, "range": "0.26 eV, 58% of their mean size (0.15 eV without RPBE)", "signs": "agree"}, "rates": {"about": "By transition-state theory, at kT/h over the highest in free energy of the top and the two sides, with no tunnelling, diffusion or count of equivalent paths. Where two fragments meet, a constant is per site, and is to be multiplied by both coverages. The adsorbate's atoms vibrate harmonically on a rigid slab, with imaginary modes and those under 50 cm⁻¹ raised to that, which understates the entropy of what is loosely bound.", "°C": [200, 300, 400], "forward": {"rev-vdW-DF2_zero_point_change_to_the_top_eV": -0.02, "rev-vdW-DF2_prefactor_over_the_top_at_300_°C_per_s": "1.0e+12", "log10_rate_constant_per_s": {"rev-vdW-DF2": [11.1, 11.3, 11.4], "r²SCAN+rVV10": [10.8, 11.0, 11.2], "optB88-vdW": [9.7, 10.1, 10.4], "RPBE": [7.2, 8.1, 8.7], "range": [3.9, 3.2, 2.7], "range_without_RPBE": [1.4, 1.2, 1.0]}}, "backward": {"rev-vdW-DF2_zero_point_change_to_the_top_eV": -0.01, "rev-vdW-DF2_prefactor_over_the_top_at_300_°C_per_s": "7.8e+11", "log10_rate_constant_per_s": {"rev-vdW-DF2": [5.6, 6.7, 7.5], "r²SCAN+rVV10": [4.6, 5.8, 6.8], "optB88-vdW": [5.0, 6.2, 7.1], "RPBE": [3.7, 5.1, 6.2], "range": [1.9, 1.6, 1.3], "range_without_RPBE": [1.0, 0.9, 0.7]}}}, "in_rev-vdW-DF2": {"apart": {"SiBr3*": "Si to 1 Si", "Br*": "Br to 1 Si", "SiBr2*": "Si to 1 Si and 1 W"}, "along_the_path": {"before": {"eV_against_the_top_on_the_structures_mesh": -0.01, "parting_Si2–Br3_Å": 2.38, "bonded": "Si to 1 Si and 1 W; Br to 1 Si (×2)"}, "top": {"eV_against_the_top_on_the_structures_mesh": 0.0, "parting_Si2–Br3_Å": 2.42, "bonded": "Si to 1 Si and 1 W; Br to 1 Si (×2)"}, "after": {"eV_against_the_top_on_the_structures_mesh": -0.52, "parting_Si2–Br3_Å": 3.43, "bonded": "Si to 1 Si and 1 W; Br to 1 Si"}}, "at_the_top": {"bonds_to_the_slab_Å": {"Si2–W(s)": [2.48], "Si2–Si(s)": [2.77], "Br3–Si(s)": [2.64], "Br4–Si(s)": [2.77]}, "own_bonds_Å": {"Br1–Si2": 2.27, "Si2–Br3": 2.42, "Si2–Br4": 2.38}, "bader_charge_e": -0.42, "bader_charges_e": {"Br1": -0.63, "Si2": 1.3, "Br3": -0.54, "Br4": -0.55}, "work_function_eV": {"clean": 4.63, "with_it": 4.61}, "d_band_centre_of_the_bonded_atoms_when_clean_eV": -0.31, "largest_move_of_a_slab_atom_Å": 0.34, "wavenumbers_cm-1": "4 33 40 68 85 91 107 122 150 300 312 407", "structure_Å": "Br1 0.00 0.00 2.51; Si2 1.68 -1.04 1.39; Br3 3.54 -0.04 2.55; Br4 1.55 -3.14 2.51; W(s) 1.94 -1.16 -1.07; Si(s) 0.65 -3.12 -0.12; Si(s) 4.05 0.21 -0.03"}}, "doubts": ["Some of these results are doubtful; see the notes after them."], "notes_on_the_results": {"doubts": ["On a rigid slab the saddle has no imaginary mode, so its lowest one is left out of the rates."]}, "run_times": ["a search for a fragment's poses with the learned potential PET-MAD (88 atoms): 541 s on 16 vCPUs (AMD EPYC).", "a search for a step's saddles with the learned potential PET-MAD (88 atoms): 734 s on 16 vCPUs (AMD EPYC).", "rev-vdW-DF2 search for a saddle and its ends in our DFT code, with the learned potential PET-MAD choosing the steps, 2 runs (88 atoms): 411 to 783 s each on 16 vCPUs (Intel Xeon).", "rev-vdW-DF2 relaxation of a slab in our DFT code (84 atoms): 26 s on 16 vCPUs (AMD EPYC).", "rev-vdW-DF2 single point on a slab in our DFT code, with a search for lower electronic states, 3 runs (84 to 88 atoms): 16 to 281 s each on 16 vCPUs (AMD EPYC, Intel Xeon).", "r²SCAN+rVV10 single point on a slab in our DFT code, with a search for lower electronic states, 2 runs (84 to 88 atoms): 82 to 98 s each on 16 vCPUs (AMD EPYC).", "optB88-vdW single point on a slab in our DFT code, with a search for lower electronic states, 2 runs (84 to 88 atoms): 29 to 54 s each on 16 vCPUs (AMD EPYC, Intel Xeon).", "RPBE single point on a slab in our DFT code, with a search for lower electronic states, 2 runs (84 to 88 atoms): 19 to 38 s each on 16 vCPUs (AMD EPYC, Intel Xeon).", "searches for saddles and their ends with a learned potential, and not DFT (88 atoms): 7 s on one shared H100.", "rev-vdW-DF2 force constants of an adsorbate by finite differences in our DFT code (88 atoms): 339 s on 16 vCPUs (Intel Xeon)."]}